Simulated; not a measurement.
{"formula": "SnWF5", "space_group": "C2/c", "property": "infrared spectrum", "method": {"name": "r²SCAN+U (U = 3 eV on W), from the harmonic vibrations at Γ and the Born charges, with those charges from Berry phases, and with the electronic permittivity in HSE06", "program": "dft", "known_error": "In our tests of r²SCAN on 200 measured infrared and Raman lines of 41 crystals, half of the frequencies were within 1.6% and nine in ten within 7%, soft ones worst, but no intensity was compared with a measurement; none of those tests was on a magnet."}, "notes": ["In our tests HSE06's electronic permittivity was 5% below the measured one in MnO, and 7 to 25% below PBEsol+U's in four oxides.", "By symmetry, the optical modes are 8Ag + 10Bg, seen in Raman spectra alone; and 10Au + 11Bu, seen in infrared spectra alone.", "Only a few kinds of bond are examined in naming a mode's motion, so it may also stretch others.", "The lines are at their harmonic, transverse frequencies, and a negative one is imaginary. Stability away from Γ wasn't calculated. Intensities are areas, averaged over directions and for a mole of the formula as it's written. A relative one has the largest as 100, and is null where symmetry forbids the line. Brackets give the direction of the field that is absorbed. Only the main shares of the kinetic energy are given.", "The values leave out spin–orbit coupling.", "The remaining notes are on the crystal's structure and ground state.", "The gap in r²SCAN+U may be too narrow, but a U on Mo or W can also open a gap in a crystal that is really a metal.", "The magnetic orders were compared without spin–orbit coupling, which is strong on W, and can change which is lowest.", "r²SCAN+U can choose the wrong magnetic order, or give one to a crystal that really has none."], "caution": "Some of these results are doubtful; see the notes after them.", "structure": {"cell": {"a": 7.328, "b": 7.506, "c": 7.778, "beta": 97.89}, "sites": [["Sn", "4e", 0, 0.4608, 0.25], ["W", "4a", 0, 0, 0], ["F", "4e", 0, 0.8979, 0.25], ["F", "8f", 0.1036, 0.2346, 0.1218], ["F", "8f", 0.2745, 0.0698, 0.5091]], "relaxed_in": "r²SCAN+U (U = 3 eV on W)", "starting_structure": "a calculated one from the Alexandria database"}, "values": {"infrared_active_lines": 21, "strongest_line_cm-1": null, "as_calculated_for_the_unstable_structure": {"strongest_line_cm-1": 440, "its_intensity_km_per_mol": 377, "total_intensity_km_per_mol": 2326, "highest_polar_longitudinal_frequency_cm-1": 542, "lines": [{"frequency_cm-1": -76, "symmetry": "Bg", "relative_intensity": null, "raman_active": true, "kinetic_energy": "F 95%"}, {"frequency_cm-1": 34, "symmetry": "Bu (⊥ b)", "relative_intensity": 14, "raman_active": false, "kinetic_energy": "Sn 42%, W 37%, F 22%"}, {"frequency_cm-1": 62, "symmetry": "Bg", "relative_intensity": null, "raman_active": true, "kinetic_energy": "Sn 87%"}, {"frequency_cm-1": 84, "symmetry": "Au (∥ b)", "relative_intensity": 0, "raman_active": false, "kinetic_energy": "W 67%, F 33%"}, {"frequency_cm-1": 90, "symmetry": "Ag", "relative_intensity": null, "raman_active": true, "kinetic_energy": "Sn 66%, F 34%"}, {"frequency_cm-1": 90, "symmetry": "Bg", "relative_intensity": null, "raman_active": true, "kinetic_energy": "F 79%, Sn 21%"}, {"frequency_cm-1": 102, "symmetry": "Bg", "relative_intensity": null, "raman_active": true, "kinetic_energy": "F 76%, Sn 24%"}, {"frequency_cm-1": 106, "symmetry": "Bu (⊥ b)", "relative_intensity": 5, "raman_active": false, "kinetic_energy": "W 43%, F 32%, Sn 25%"}, {"frequency_cm-1": 111, "symmetry": "Bu (⊥ b)", "relative_intensity": 22, "raman_active": false, "kinetic_energy": "Sn 55%, W 28%, F 17%"}, {"frequency_cm-1": 124, "symmetry": "Au (∥ b)", "relative_intensity": 12, "raman_active": false, "kinetic_energy": "W 40%, F 33%, Sn 27%"}, {"frequency_cm-1": 131, "symmetry": "Ag", "relative_intensity": null, "raman_active": true, "kinetic_energy": "F 96%"}, {"frequency_cm-1": 142, "symmetry": "Bg", "relative_intensity": null, "raman_active": true, "kinetic_energy": "F 77%, Sn 23%"}, {"frequency_cm-1": 149, "symmetry": "Au (∥ b)", "relative_intensity": 0, "raman_active": false, "kinetic_energy": "W 41%, F 36%, Sn 23%"}, {"frequency_cm-1": 154, "symmetry": "Bu (⊥ b)", "relative_intensity": 15, "raman_active": false, "kinetic_energy": "F 72%, W 27%"}, {"frequency_cm-1": 169, "symmetry": "Ag", "relative_intensity": null, "raman_active": true, "kinetic_energy": "F 79%, Sn 21%"}, {"frequency_cm-1": 176, "symmetry": "Bu (⊥ b)", "relative_intensity": 46, "raman_active": false, "kinetic_energy": "F 90%"}, {"frequency_cm-1": 179, "symmetry": "Au (∥ b)", "relative_intensity": 8, "raman_active": false, "kinetic_energy": "F 82%, W 16%"}, {"frequency_cm-1": 183, "symmetry": "Bu (⊥ b)", "relative_intensity": 23, "raman_active": false, "kinetic_energy": "F 94%"}, {"frequency_cm-1": 206, "symmetry": "Bu (⊥ b)", "relative_intensity": 3, "raman_active": false, "kinetic_energy": "F 86%"}, {"frequency_cm-1": 219, "symmetry": "Bg", "relative_intensity": null, "raman_active": true, "kinetic_energy": "F 67%, Sn 33%"}, {"frequency_cm-1": 220, "symmetry": "Au (∥ b)", "relative_intensity": 6, "raman_active": false, "kinetic_energy": "F 67%, W 22%"}, {"frequency_cm-1": 237, "symmetry": "Ag", "relative_intensity": null, "raman_active": true, "kinetic_energy": "F 95%"}, {"frequency_cm-1": 243, "symmetry": "Ag", "relative_intensity": null, "raman_active": true, "kinetic_energy": "F 99%"}, {"frequency_cm-1": 258, "symmetry": "Bg", "relative_intensity": null, "raman_active": true, "kinetic_energy": "F 93%"}, {"frequency_cm-1": 270, "symmetry": "Bu (⊥ b)", "relative_intensity": 31, "raman_active": false, "kinetic_energy": "F 83%"}, {"frequency_cm-1": 270, "symmetry": "Au (∥ b)", "relative_intensity": 1, "raman_active": false, "kinetic_energy": "F 97%"}, {"frequency_cm-1": 280, "symmetry": "Ag", "relative_intensity": null, "raman_active": true, "kinetic_energy": "F 98%"}, {"frequency_cm-1": 295, "symmetry": "Au (∥ b)", "relative_intensity": 2, "raman_active": false, "kinetic_energy": "F 86%"}, {"frequency_cm-1": 322, "symmetry": "Au (∥ b)", "relative_intensity": 27, "raman_active": false, "kinetic_energy": "F 71%, W 29%"}, {"frequency_cm-1": 383, "symmetry": "Bu (⊥ b)", "relative_intensity": 84, "raman_active": false, "kinetic_energy": "F 84%, W 16%", "motion": "stretches W–F"}, {"frequency_cm-1": 403, "symmetry": "Bu (⊥ b)", "relative_intensity": 86, "raman_active": false, "kinetic_energy": "F 84%, W 16%", "motion": "stretches W–F"}, {"frequency_cm-1": 408, "symmetry": "Au (∥ b)", "relative_intensity": 35, "raman_active": false, "kinetic_energy": "F 84%, W 16%", "motion": "stretches W–F"}, {"frequency_cm-1": 424, "symmetry": "Bg", "relative_intensity": null, "raman_active": true, "kinetic_energy": "F 100%", "motion": "stretches W–F"}, {"frequency_cm-1": 433, "symmetry": "Ag", "relative_intensity": null, "raman_active": true, "kinetic_energy": "F 100%", "motion": "stretches W–F"}, {"frequency_cm-1": 440, "symmetry": "Au (∥ b)", "relative_intensity": 100, "raman_active": false, "kinetic_energy": "F 87%", "motion": "stretches W–F and Sn–F"}, {"frequency_cm-1": 456, "symmetry": "Bu (⊥ b)", "relative_intensity": 98, "raman_active": false, "kinetic_energy": "F 89%", "motion": "stretches W–F"}, {"frequency_cm-1": 456, "symmetry": "Bg", "relative_intensity": null, "raman_active": true, "kinetic_energy": "F 99%", "motion": "stretches W–F"}, {"frequency_cm-1": 511, "symmetry": "Ag", "relative_intensity": null, "raman_active": true, "kinetic_energy": "F 99%", "motion": "stretches W–F and Sn–F"}, {"frequency_cm-1": 575, "symmetry": "Bg", "relative_intensity": null, "raman_active": true, "kinetic_energy": "F 99%", "motion": "stretches W–F"}]}}, "ground_state": {"method": "r²SCAN+U", "program": "dft", "energy_above_hull_meV_per_atom": 25, "magnetic_order": "antiferromagnetic"}, "notes_on_the_results": {"notes": ["The second strongest line, at 456 cm⁻¹, is 98% as strong as the strongest, so a small error could make them change places. No line or strength counts as a value, since the structure is unstable.", "The Born charges, as means over directions and each element's atoms, are 3.10 for Sn, 3.45 for W and −1.31 for F. A line's dipole needn't follow from the mean Born charges, since their principal values run from 2.58 to 3.70 for Sn and from −2.60 to −0.52 for F.", "An imaginary frequency means that in r²SCAN+U the crystal would distort along that vibration. Moving the atoms along the vibration at 76i cm⁻¹ would lower the space group to P-1.", "The remaining notes are on the crystal's structure and ground state.", "The crystal's relaxation moved far from the starting structure.", "The lowest calculated mixture of competing phases rests on the fitted energy of W, with which that metal's compounds are usually off by 0.1 eV for each of its atoms, and seldom by over 0.3. Alloys and other metal-rich compounds of W are left out in r²SCAN+U, and one of them might lower the mixture."]}, "run_times": {"this_property": ["r²SCAN+U finite-difference Γ-point phonons with their ground state (28 atoms, 24 k-points, spin-polarised): 4.8 min on 16 vCPUs (AMD EPYC).", "r²SCAN+U single point with Berry-phase polarisation, 22 runs (28 atoms, 36 k-points, spin-polarised): 9 to 37 s each on 16 vCPUs (AMD EPYC), summing to 10 min.", "HSE06 single point (28 atoms, 8 k-points, spin-polarised): 27 s on 16 vCPUs (AMD EPYC).", "HSE06 DFPT permittivity and Born charges with their ground state (28 atoms, 8 k-points, further k-points of its own for the field's response, spin-polarised): 5.1 min on 32 vCPUs (Intel Xeon).", "Together these used 6.9 vCPU-hours."]}}